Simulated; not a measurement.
{"formula": "La2NiSi", "space_group": "R3m", "property": "magnetic ground state among collinear orders", "method": {"name": "r²SCAN", "program": "dft", "known_error": "On metals with no moment on V to Ni or in an f shell in our tests, it told rightly whether a magnet has a net moment or is an antiferromagnet in 4 of 7, gave moments to 7 of 18 that have no magnetic order, and made weak magnets' moments several times too large. Its competing phases and elements may have used any of our builds. Put on one zero, their energies agreed within 0.13 meV per atom in nine of ten, but about one magnetic run in fifty ended in another state."}, "notes": ["The moments are spins alone, and a site's is that within a sphere whose radius is about 0.4 of its atom's shortest bond.", "A label such as La1 counts that element's sites, in the structure's order.", "The polarisation is averaged over about 0.1 eV.", "r²SCAN can give a metal moments that are too large, or that the real one lacks, and can choose the wrong order."], "caution": "Some of these results are doubtful; see the notes after them.", "values": {"magnetic_order": "ferrimagnetic", "kind_of_order_is_decided_in_this_method": false, "net_moment_μB_per_formula_unit": 0.03, "magnetisation_T": 0.003, "site_moments_μB": {"La1": 0.07, "Ni": -0.04}, "spin_polarisation_at_fermi_level_percent": 36, "list_of_orders": [{"order": "weak moments", "energy_meV_per_magnetic_atom": 0}, {"order": "no moments", "energy_meV_per_magnetic_atom": 34}]}, "structure": {"cell": {"a": 4.146, "c": 22.766}, "sites": [["La", "3a", 0, 0, 0], ["La", "3a", 0, 0, 0.1668], ["Ni", "3a", 0, 0, 0.4127], ["Si", "3a", 0, 0, 0.7533]], "relaxed_in": "r²SCAN", "starting_structure": "a calculated one from the Alexandria database"}, "ground_state": {"method": "r²SCAN", "program": "dft", "energy_above_hull_meV_per_atom": 28}, "notes_on_the_results": {"notes": ["By their coarse meshes of k-points, the list's energies can be several meV off.", "The crystal's relaxation moved far from the starting structure.", "The magnetic order is undecided, since a rougher run with opposed spins, which are slight within the atomic spheres, ended near or below parallel spins and wasn't followed up. The values are for the lowest of the other states. Spins are opposed in all of the La1–Ni pairs at 3.00 Å and in none of the La1–La1 pairs at 4.15 Å.", "No state is clearly lower than this one, of those found from five collinear starts. The list's distances and energies, per magnetic atom, are from rougher runs with fewer k-points, on the structure relaxed from parallel spins. With the two compared states relaxed and with the full k-points, the best other state whose large spins aren't parallel, which has no moments, lies 30 meV per magnetic atom higher. One rougher run, whose opposed spins are slight within the atomic spheres, ended 1.3 meV per magnetic atom above parallel spins, and isn't counted among the other states. So parallel spins may lead by less or not at all. The atoms that count as magnetic here are half of the La and all of the Ni."]}}